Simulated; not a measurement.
{"step": "Ti(N(CH3)2)2* → Ti(CH3NCH2)(N(CH3)2)* + H*", "face": "Al₃Ti(110)", "about": "Part of a network of reactions for the thermal atomic layer deposition of Al3Ti on itself. The slab was cut from the crystal at rev-vdW-DF2's lattice (a = 3.833, c = 8.610 Å), and is 8.1 Å thick, with its lowest 57% of atoms held and Al outermost. In rev-vdW-DF2 it had the lowest surface energy of 23 endings of 9 low-index faces that aren't polar, each in its smallest cell, at chemical potentials midway between those of the film's equilibria with its two neighbouring solids. In rev-vdW-DF2's tests of this slab with Cl, CO and an adatom, a finer k-mesh than the energies' moved an energy of adsorption by up to 0.03 eV (1.9%), a wider cell (where the site was the same) by 0.007 eV (0.5%), and more held layers by 0.07 eV (4.5%), where the percentages are of those energies' mean size.", "method": "Plane-wave PAW DFT in our DFT code. rev-vdW-DF2 made the structures and vibrations, from starts that learned potentials proposed, and r²SCAN+rVV10, optB88-vdW and RPBE are single points on those structures. optB88-vdW is close kin to rev-vdW-DF2, so their agreement shows little, and RPBE has no dispersion, so it binds large fragments too weakly. A star marks what is adsorbed. Each fragment is alone in its cell on a clean face, where a film that grows is crowded and rough. Energies are electronic, with no zero-point energy unless they say so. The slab is Al66Ti18, with its lowest 48 atoms held, in a cell of 1.40 nm² by 25 Å, with a dipole correction. Its k-mesh is 2×2 shifted for structures and 3×3 shifted for energies, which are extrapolated from a Gaussian smearing of 0.2 eV. Each energy had a search for lower electronic states. rev-vdW-DF2's also tested for a magnet, and the other methods have spin only where it found one. Wavenumbers are with the slab held still, so by the reduced mass the stretch of a bond to one of its atoms is too low, by up to about half where that atom is much the lighter. Reactants and products are each at their lowest found, and apart, from runs that aren't among those timed here. Atoms count as bonded within 1.22 times the sum of their covalent radii plus 0.1 Å, and hollows of different stacking aren't told apart.", "search": "The learned potential PET-MAD began 18 scans and 40 guesses with the bonds half made, and refined the lowest, which it also tried at 24 other places. Another learned potential climbed from 32 copies of the lowest tops. DFT tried 1 of the lowest paths, and a lower one may exist. Moves between sites and conformers are taken to be faster than the step. One calculator jumped between all these structures, which is the likely cause of any warning on its trajectory's energy.", "known_errors": ["Against 15 barriers of small molecules on Ru, Rh, Ir and NiAl, derived from measurements (three are those of functionals that match molecular beams, one of them RPBE), the mean absolute error was 0.41 eV (46% of the mean size) in rev-vdW-DF2, 0.50 (55%) in r²SCAN+rVV10, 0.35 (39%) in optB88-vdW and 0.16 (18%) in RPBE. On average rev-vdW-DF2 put the 7 from the gas 0.56 eV (77%) too low, the 5 splittings on the surface 0.29 eV (31%) too low and the 3 recombinations 0.28 eV (22%) too high. In rev-vdW-DF2, 29 differences between them of over 0.2 eV (0.87 on average) were 58% off, and 86% had the right sign. So rev-vdW-DF2 missed our pass mark (0.2 eV and 25%, with differences under 50% off and 85% right in sign). RPBE met it. Trends between faces are barely tested. No measured case had a halogen, a precursor or a large ligand, or was on Mo or a silicide.", "In all 26 whole reactions that were checked against tabulated enthalpies (of metal halides, carbonyls and RuO₄), all four methods put the way from the gaseous precursor to the film too far uphill, by a mean 1.6 to 1.9 eV a molecule (47% to 57% of the mean size). Their spread doesn't show this error, and how it's shared among the steps is unknown.", "A random 162 steps were searched again on PET-MAD alone, about three times as hard and from another seed. In rev-vdW-DF2 its top was over 0.1 eV lower (about 14% of a typical barrier) in 24, and that much higher in 11. Only 10 of the lower ones were converged saddles that lead to the products, and those were at most 0.5 eV lower.", "As a test of the program alone, VASP made r²SCAN+rVV10 single points on the same structures for 1099 steps of smaller fragments without spin. Its barriers differed from our DFT code's by a mean 0.004 eV (0.6% of their mean size), and by at most 0.03."], "outcome": "The top is a saddle that was converged on DFT's forces, with a negative curvature along its mode. DFT relaxations from its two sides gave the structures before and after it. Those could stop at 0.05 eV/Å, so either may be a shelf and no true minimum.", "top_above_the_reactants_eV": {"rev-vdW-DF2": 0.44, "r²SCAN+rVV10": 0.62, "optB88-vdW": 0.5, "RPBE": 0.56, "range": "0.18 eV, 34% of their mean size (0.18 eV without RPBE)"}, "reaction_energy_eV": {"rev-vdW-DF2": 0.18, "r²SCAN+rVV10": 0.2, "optB88-vdW": 0.22, "RPBE": 0.37, "range": "0.19 eV, 78% of their mean size (0.04 eV without RPBE)", "signs": "agree"}, "rates": {"about": "By transition-state theory, at kT/h over the highest in free energy of the top and the two sides, with no tunnelling, diffusion or count of equivalent paths. Where two fragments meet, a constant is per site, and is to be multiplied by both coverages. The adsorbate's atoms vibrate harmonically on a rigid slab, with imaginary modes and those under 50 cm⁻¹ raised to that, which understates the entropy of what is loosely bound.", "°C": [200, 300, 400], "forward": {"rev-vdW-DF2_zero_point_change_to_the_top_eV": -0.13, "rev-vdW-DF2_prefactor_over_the_top_at_300_°C_per_s": "1.7e+12", "log10_rate_constant_per_s": {"rev-vdW-DF2": [9.0, 9.5, 10.0], "r²SCAN+rVV10": [7.0, 7.9, 8.6], "optB88-vdW": [8.4, 9.1, 9.6], "RPBE": [7.6, 8.5, 9.0], "range": [2.0, 1.6, 1.4], "range_without_RPBE": [2.0, 1.6, 1.4]}}, "backward": {"rev-vdW-DF2_zero_point_change_to_the_top_eV": 0.02, "rev-vdW-DF2_prefactor_over_the_top_at_300_°C_per_s": "9.5e+12", "log10_rate_constant_per_s": {"rev-vdW-DF2": [9.9, 10.5, 10.9], "r²SCAN+rVV10": [8.3, 9.1, 9.7], "optB88-vdW": [9.7, 10.3, 10.8], "RPBE": [10.7, 11.1, 11.4], "range": [2.4, 2.0, 1.7], "range_without_RPBE": [1.6, 1.4, 1.2]}}}, "in_rev-vdW-DF2": {"apart": {"Ti(N(CH3)2)2*": "Ti to 4 Al and 1 Ti; N to 1 Al (×2)", "Ti(CH3NCH2)(N(CH3)2)*": "Ti to 4 Al and 1 Ti; C to 1 Al; N to 1 Al (×2)", "H*": "H to 2 Al and 1 Ti"}, "along_the_path": {"before": {"eV_against_the_top_on_the_structures_mesh": -0.43, "parting_C7–H10_Å": 1.13, "bonded": "Ti to 4 Al and 1 Ti; N to 1 Al (×2)"}, "top": {"eV_against_the_top_on_the_structures_mesh": 0.0, "parting_C7–H10_Å": 1.57, "bonded": "Ti to 4 Al and 1 Ti; N to 1 Al (×2)"}, "after": {"eV_against_the_top_on_the_structures_mesh": -0.41, "parting_C7–H10_Å": 2.45, "bonded": "Ti to 4 Al and 1 Ti; N to 1 Al (×2); H to 1 Al"}}, "at_the_top": {"bonds_to_the_slab_Å": {"Ti1–Ti(s)": [2.68], "Ti1–Al(s)": [2.68, 2.8, 2.88, 3.03], "N6–Al(s)": [1.99], "N15–Al(s)": [2.04]}, "own_bonds_Å": {"Ti1–N6": 2.1, "C2–N6": 1.47, "Ti1–C7": 2.22, "N6–C7": 1.42, "Ti1–H10": 1.78, "Ti1–N15": 2.09, "C11–N15": 1.48, "N15–C16": 1.48}, "bader_charge_e": -0.85, "bader_charges_e": {"Ti1": 1.12, "C2": 0.32, "N6": -1.38, "C7": 0.15, "C11": 0.28, "N15": -1.34, "C16": 0.3}, "work_function_eV": {"clean": 4.3, "with_it": 3.49}, "d_band_centre_of_the_bonded_atoms_when_clean_eV": 1.23, "largest_move_of_a_slab_atom_Å": 0.17, "wavenumbers_cm-1": "974i 80 85 92 102 107 151 181 193 194 209 218 219 226 272 289 368 417 443 483 496 591 885 909 937 1022 1051 1064 1079 1094 1101 1120 1186 1198 1202 1381 1390 1407 1410 1415 1423 1429 1435 1445 1451 1618 2864 2883 2886 2912 2923 2930 2940 2960 2975 2993 2993", "structure_Å": "Ti1 0.00 0.00 1.32; C2 -0.50 2.57 3.06; H3 0.25 3.24 2.60; H4 -0.01 2.01 3.87; H5 -1.30 3.19 3.50; N6 -1.04 1.68 2.03; C7 -1.82 0.57 2.47; H8 -2.86 0.54 2.13; H9 -1.72 0.34 3.54; H10 -1.55 -0.78 1.73; C11 2.50 -0.71 2.70; H12 3.37 -1.39 2.81; H13 2.83 0.14 2.07; H14 2.24 -0.33 3.70; N15 1.35 -1.40 2.08; C16 0.91 -2.49 2.96; H17 1.74 -3.20 3.15; H18 0.57 -2.11 3.94; H19 0.08 -3.05 2.50; Ti(s) 0.16 0.14 -1.34; Al(s) -1.26 -2.01 0.07; Al(s) 1.51 2.24 -0.04; Al(s) 1.56 -2.01 0.14; Al(s) -1.25 2.31 0.16"}}, "doubts": ["Some of these results are doubtful; see the notes after them."], "notes_on_the_results": {"doubts": ["Ti(N(CH3)2)2* has a moment in r²SCAN+rVV10 that differs from rev-vdW-DF2's by over 2 μB, so that energy may include the slab's own magnetism.", "Ti(CH3NCH2)(N(CH3)2)* has a moment in r²SCAN+rVV10 that differs from rev-vdW-DF2's by over 2 μB, so that energy may include the slab's own magnetism.", "Ti(CH3NCH2)(N(CH3)2)* had the program's warning on its electronic state: unconfirmed state."]}, "run_times": ["a search for a fragment's poses with the learned potential PET-MAD (103 atoms): 697 s on 16 vCPUs (AMD EPYC).", "a search for a step's saddles with the learned potential PET-MAD (103 atoms): 1,449 s on 16 vCPUs (AMD EPYC).", "rev-vdW-DF2 search for a saddle and its ends in our DFT code, with the learned potential PET-MAD choosing the steps (103 atoms): 422 s on 16 vCPUs (AMD EPYC).", "rev-vdW-DF2 relaxation of a slab in our DFT code (84 atoms): 22 s on 16 vCPUs (AMD EPYC).", "rev-vdW-DF2 single point on a slab in our DFT code, with a search for lower electronic states, 3 runs (84 to 103 atoms): 16 to 239 s each on 16 vCPUs (AMD EPYC).", "r²SCAN+rVV10 single point on a slab in our DFT code, with a search for lower electronic states, 2 runs (84 to 103 atoms): 87 to 581 s each on 16 vCPUs (AMD EPYC, Intel Xeon).", "optB88-vdW single point on a slab in our DFT code, with a search for lower electronic states, 2 runs (84 to 103 atoms): 23 to 198 s each on 16 vCPUs (AMD EPYC, Intel Xeon).", "RPBE single point on a slab in our DFT code, with a search for lower electronic states, 2 runs (84 to 103 atoms): 21 to 30 s each on 16 vCPUs (AMD EPYC).", "searches for saddles and their ends with a learned potential, and not DFT (103 atoms): 32 s on one shared H100.", "rev-vdW-DF2 force constants of an adsorbate by finite differences in our DFT code, 4 runs (103 atoms): 262 to 1,420 s each on 16 vCPUs (AMD EPYC, Intel Xeon)."]}